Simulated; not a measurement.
{"formula": "CaSn(H2PO2)6", "space_group": "R-3", "property": "large polarons", "method": {"name": "r²SCAN+rVV10, by Fröhlich's model and Feynman's solution of it, from the band masses, the Born charges and the vibrations at Γ, with the response to a field in r²SCAN", "program": "dft", "known_error": "In our tests on six simple semiconductors and halides, the electrons' coupling lay within 20% of the value that follows from measurements in five (listed by Devreese, arXiv:cond-mat/0004497) and was half of it in CuCl (whose measured phonon we took from memory), and holes, edges of d or f bands and compounds of Pb, Bi or Po weren't tested."}, "notes": ["Spin–orbit coupling is left out. Where an edge is made of the levels of Sn, other than s levels, it can change that carrier's mass severalfold, and the other values change with the mass.", "Masses are in electron masses, at the polar phonons' energy from each band edge, and α is the Fröhlich coupling. The model leaves out short-range forces, which can trap a carrier whatever its α.", "Here k is in the reciprocal vectors of the cell that is given.", "The remaining notes are on the crystal's structure and ground state.", "The gap in r²SCAN+rVV10 is typically 20 to 30% too narrow, by our tests."], "caution": "Some of these results are doubtful; see the notes after them.", "values": {"electron_frohlich_coupling": 6.27, "electron_polaron_binding_meV": null, "electron_polaron_mass_m_e": null, "hole_frohlich_coupling": 6.88, "hole_polaron_binding_meV": null, "hole_polaron_mass_m_e": null, "mean_longitudinal_polar_phonon_meV": 49}, "structure": {"cell": {"a": 11.644, "c": 9.729}, "sites": [["Ca", "3a", 0, 0, 0], ["Sn", "3b", 0, 0, 0.5], ["H", "18f", 0.0071, 0.3636, 0.9445], ["H", "18f", 0.0375, 0.5123, 0.3157], ["P", "18f", 0.0332, 0.8121, 0.7174], ["O", "18f", 0.0496, 0.8691, 0.8585], ["O", "18f", 0.0581, 0.1654, 0.3819]], "relaxed_in": "r²SCAN+rVV10", "starting_structure": "a measured one from the Crystallography Open Database"}, "ground_state": {"method": "r²SCAN+rVV10", "program": "dft", "energy_above_hull_meV_per_atom": 63, "magnetic_order": "none"}, "notes_on_the_results": {"notes": ["ε∞ is 2.57 and ε₀ is 4.73, and 1/ε∞ − 1/ε₀, as a mean over directions, is 0.178. The longitudinal polar modes that screen most lie between 20 and 150 meV. One mean stands for them only roughly.", "Electrons, at a point near k = (0, 0, 0.8): the conductivity mass is 3.2, and α uses ⟨√m⟩² = 3.7. Summed over the polar modes, α is 6.27, and with a mean phonon of 48 meV the length √(ħ/2mω) is 4.6 Å. The polaron is bound by 338 meV, and its mass is 61. With the band's anisotropy, the coupling is taken to add to the polaron's mass as α = 7.36 would in a round band. By direction and band, the masses run from about 1.5 to 6.4 or more, so one mass stands for them only roughly. The polaron's binding and mass count as no value, since so strongly coupled a carrier may well trap itself and hop, which a large polaron's model doesn't describe.", "Holes, at the zone-boundary point k = (0, 1, 0.5): the conductivity mass is 4.5, and α uses ⟨√m⟩² = 4.5. Summed over the polar modes, α is 6.88, and with a mean phonon of 48 meV the length √(ħ/2mω) is 4.2 Å. The polaron is bound by 385 meV, and its mass is 59. The polaron's binding and mass count as no value, since so strongly coupled a carrier may well trap itself and hop, which a large polaron's model doesn't describe."]}, "run_times": {"this_property": ["r²SCAN+rVV10 finite-difference Γ-point phonons with their ground state (32 atoms, 3×3×3 k-mesh): 2.0 min on 16 vCPUs (AMD EPYC).", "r²SCAN DFPT permittivity and Born charges with their ground state (32 atoms, 3×3×3 k-mesh, further k-points of its own for the field's response): 16 s on 16 vCPUs (AMD EPYC).", "r²SCAN+rVV10 single point with band energies, 2 runs (32 atoms, 3×3×3 k-mesh): 13 s (bands at 134 k-points) and 13 s (bands at 77 k-points) on 16 vCPUs.", "r²SCAN+rVV10 single point with band energies (32 atoms, 3×3×3 k-mesh, bands at 1 k-point): 10 s on 4 vCPUs (AMD EPYC).", "Together these used 44 vCPU-minutes."]}}